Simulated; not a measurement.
{"formula": "TlAgI2", "space_group": "I4/mcm", "property": "large polarons", "method": {"name": "r²SCAN+rVV10, by Fröhlich's model and Feynman's solution of it, from the band masses, the Born charges and the vibrations at Γ, with the response to a field in r²SCAN", "program": "dft", "known_error": "In our tests on six simple semiconductors and halides, the electrons' coupling lay within 20% of the value that follows from measurements in five (listed by Devreese, arXiv:cond-mat/0004497) and was half of it in CuCl (whose measured phonon we took from memory), and holes, edges of d or f bands and compounds of Pb, Bi or Po weren't tested."}, "notes": ["Spin–orbit coupling is left out. Where an edge is made of the levels of Tl or I, other than s levels, it can change that carrier's mass severalfold, and the other values change with the mass.", "Masses are in electron masses, at the polar phonons' energy from each band edge, and α is the Fröhlich coupling. The model leaves out short-range forces, which can trap a carrier whatever its α.", "Here k is in the reciprocal vectors of the cell that is given.", "The remaining notes are on the crystal's structure and ground state.", "r²SCAN+rVV10 puts Cu's and Ag's filled d levels too high, so such a compound's gap is typically 1 to 2 eV too narrow, and can close.", "With spin–orbit coupling a gap in r²SCAN+rVV10 is usually too narrow, so it needn't be nearer the real one than the gap without."], "caution": "Some of these results are doubtful; see the notes after them.", "values": {"electron_frohlich_coupling": null, "electron_polaron_binding_meV": null, "electron_polaron_mass_m_e": null, "hole_frohlich_coupling": null, "hole_polaron_binding_meV": null, "hole_polaron_mass_m_e": null, "mean_longitudinal_polar_phonon_meV": null}, "structure": {"cell": {"a": 8.285, "c": 7.673}, "sites": [["Tl", "4a", 0, 0, 0.25], ["Ag", "4b", 0, 0.5, 0.25], ["I", "8h", 0.1821, 0.6821, 0]], "relaxed_in": "r²SCAN+rVV10", "starting_structure": "a measured one from the Crystallography Open Database"}, "ground_state": {"method": "r²SCAN+rVV10", "program": "dft", "energy_above_hull_meV_per_atom": 0, "magnetic_order": "none"}, "notes_on_the_results": {"notes": ["A polar vibration is so soft that the coupling depends on small errors in the forces. The lowest polar one lies at 33 cm⁻¹, and its kinetic energy is 50% Tl, 30% Ag and 20% I. Adding (2.5 meV)² to the square of each vibration's energy changes the coupling by more than our limit of 8%.", "ε∞ is 6.13 and ε₀ is 17.1, and 1/ε∞ − 1/ε₀, as a mean over directions, is 0.105. The longitudinal polar modes that screen most lie between 5 and 15 meV. Of all this, only ε∞ counts as a value.", "Electrons, at the zone-boundary point k = (1, 0, 0): the conductivity mass is 0.43, and α uses ⟨√m⟩² = 0.44. Summed over the polar modes, α is 2.56, and with a mean phonon of 10 meV the length √(ħ/2mω) is 29.0 Å. The polaron is bound by 27.4 meV, and its mass is 0.73. None of these numbers for the electrons counts as a value, since they rest on that soft vibration.", "Holes, at the zone-boundary point k = (1, 0, 0): the conductivity mass is 0.61, and α uses ⟨√m⟩² = 0.61. Summed over the polar modes, α is 3.01, and with a mean phonon of 10 meV the length √(ħ/2mω) is 24.7 Å. The polaron is bound by 32.3 meV, and its mass is 1.1. None of these numbers for the holes counts as a value, since they rest on that soft vibration.", "The remaining notes are on the crystal's structure and ground state.", "An estimate puts this formula's other structure higher. It rests on a stored DFT result in the DFT code's r²SCAN, shifted by a fit to the scale of the DFT code's r²SCAN+rVV10. Only the shift depends on a structure that a learned potential relaxed."]}, "run_times": {"this_property": ["r²SCAN+rVV10 finite-difference Γ-point phonons with their ground state (8 atoms, 4×4×4 k-mesh): 25 s on 16 vCPUs (AMD EPYC).", "r²SCAN DFPT permittivity and Born charges with their ground state (8 atoms, 4×4×4 k-mesh, further k-points of its own for the field's response): 70 s on 4 vCPUs (Intel Xeon Platinum 8259CL).", "r²SCAN+rVV10 single point with band energies (8 atoms, 32 k-points, bands at 49 k-points): 15 s on 4 vCPUs (AMD EPYC).", "Together these used 12 vCPU-minutes."]}}